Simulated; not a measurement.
{"formula": "BaAgAs", "space_group": "P6_3/mmc", "property": "core-level shift in X-ray photoemission", "of": {"line": "Ba 3d", "reference": "barium, in space group 229"}, "method": {"name": "r²SCAN without spin–orbit coupling, with a core electron taken out of one atom in a supercell of 108 atoms, and the valence electrons relaxed (ΔSCF). Our own script subtracts the reference crystal's result", "program": "VASP 6.6.1, with our DFT code and pydefect 0.10.1 for a charged supercell's images", "known_error": "In our tests on 31 lines of mostly covalent crystals with a gap and no oxygen or halogen, it missed the measured shifts by 0.3 eV on average, usually too high, and by about 0.9 in diamond, AlN and ZnS, while in ionic oxides most shifts were about 1 eV too high."}, "notes": ["The hole leaves the supercell charged. The screening part includes a correction of +0.10 eV for its periodic images, with the electrons' permittivity of 8.3 to 14.7 that our DFT code gives in r²SCAN.", "Counted from the valence band's top, as the known error's measurements of such crystals are too, a shift tells as much of that top as of the atom's charge. Counted from the Fermi level, as most spectra are, the line would lie higher by up to that top's real distance from the conduction band. The top is r²SCAN's, whose error differs between kinds of state, so a small shift between two crystals with unlike tops may be the functional's.", "A positive shift is a higher binding energy than the reference's. The initial-state part is from the level's depth in the ground state, and the screening part is positive where the hole is screened less well than in the reference. Satellites, vibrations and surfaces are left out.", "The level's depth is from the crystal's own cell, and the screening part from two runs of the supercell with the same settings, with the hole and without. There the hole's atom is a species of its own, and the others may have softer PAW files.", "The reference was calculated at its measured structure."], "caution": "The crystal's structure or ground state is in some doubt; see the notes after the results.", "structure": {"cell": {"a": 4.608, "c": 8.907}, "sites": [["Ba", "2a", 0, 0, 0], ["Ag", "2c", "1/3", "2/3", 0.25], ["As", "2d", "1/3", "2/3", 0.75]], "relaxed_in": "r²SCAN+rVV10", "starting_structure": "a measured one from the Crystallography Open Database"}, "values": {"binding_energy_from_the_valence_band_top_eV": 780.27, "binding_energy_shift_eV": -0.23, "initial_state_part_eV": -1.06, "screening_part_eV": 0.83, "counted_from": "the valence band's top", "reference_counted_from": "the Fermi level"}, "ground_state": {"method": "r²SCAN+rVV10", "program": "our DFT code", "energy_above_hull_meV_per_atom": 0, "magnetic_order": "none"}, "notes_on_the_results": {"notes": ["The remaining notes are on the crystal's structure and ground state.", "In r²SCAN+rVV10, a gap as narrow as this crystal's is often half the real one, or less."]}, "run_times": {"this_property": ["Our DFT code, r²SCAN DFPT permittivity and Born charges with their ground state (6 atoms, 256 k-points, 1,024-point non-uniform k-mesh for the field's response in a reduced basis): 85 s on 16 vCPUs (AMD EPYC).", "pydefect, image-charge correction: 2 s on 4 vCPUs (AMD EPYC).", "Its runs, timed or not, include those on its reference."]}}